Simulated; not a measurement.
{"formula": "MgTi3S6", "space_group": "P-3m1", "property": "magnetocrystalline anisotropy and orbital moments", "method": {"name": "r²SCAN with spin–orbit coupling, in the projected form, by second variation, summed by tetrahedra", "program": "dft", "known_error": "On 20 ferromagnetic metals in our tests, given their measured structures and orders, it had the measured easy direction for 16 and the anisotropy constant within a factor of two for 10, but another order can reverse its sign. r²SCAN has no unique form for spins that can tilt. On 60 random magnets with small cells, in the DFT code but with smearing, older PAW data and coarser k-meshes, the spin–orbit part in its multicollinear form, which we trust less, differed from the projected form's by a median of 21%, and had the other sign for 6. In the projected form, second variation came within 10% of self-consistent runs for 56 of the 58 of those that had both."}, "notes": ["The anisotropy is for 0 K, and includes the dipolar energy. We haven't tested the orbital moments against measurements.", "An element's sites are numbered as they come in the structure.", "The remaining notes are on the crystal's structure and ground state.", "Without a U, r²SCAN+rVV10 can turn an insulating sulfide or selenide with moments into a metal, as r²SCAN did GaV₄S₈ in our tests, though most such metals had no gap in HSE06 either.", "r²SCAN+rVV10 can give a metal moments that are too large, or that the real one lacks, and can choose the wrong order."], "caution": "The crystal's structure or ground state is in some doubt; see the notes after the results.", "structure": {"cell": {"a": 3.482, "c": 17.579}, "sites": [["Mg", "1a", 0, 0, 0], ["Ti", "1b", 0, 0, 0.5], ["Ti", "2c", 0, 0, 0.182], ["S", "2d", "1/3", "2/3", 0.0886], ["S", "2d", "1/3", "2/3", 0.4215], ["S", "2d", "1/3", "2/3", 0.7454]], "relaxed_in": "r²SCAN+rVV10", "starting_structure": "a calculated one from the Materials Project"}, "values": {"anisotropy_constant_MJ_per_m3": -0.026, "anisotropy_energy_meV_per_magnetic_atom": -0.015, "easy_plane_at_right_angles_to": "c", "direction_is_clear_of_the_k_point_error": true, "spin_magnetisation_T": 0.12, "orbital_moments_μB": {"spins along c": {"Ti2": -0.015}, "spins along a": {"Ti2": -0.016}}}, "ground_state": {"method": "r²SCAN+rVV10", "program": "dft", "energy_above_hull_meV_per_atom": 99, "magnetic_order": "ferromagnetic", "kind_of_order_is_decided_in_this_method": false}, "notes_on_the_results": {"notes": ["Spin–orbit coupling is added to the collinear state by second variation. In r²SCAN the spin moments within atomic spheres are Ti2 0.69 μB.", "The spins lie in the plane at right angles to c. Along c they cost 0.0151 meV per magnetic atom more, so K = −0.0262 MJ/m³, to within about 0.0018 from the k-points and how they are summed.", "In meV per magnetic atom, the energy along a less that along c is made of −0.0086 from spin–orbit coupling in second variation with smearing, −0.0014 from removing the smearing and −0.0050 from the dipolar fields between the atoms (without a sample's shape). Half the change in each element's spin–orbit energy is Mg −0.0001, Ti −0.0071, S −0.0015. That splits what two elements cause together equally between them, and would add up to the first part if second order were exact.", "Orbital moments are means over a site's atoms, projected on orthogonalised (Löwdin) atomic orbitals, in second variation, and positive where parallel to the atom's spin.", "The anisotropy field 2|K|/M would be 0.54 T, but no field, magnetic hardness or energy product is given as a value where μ₀M is under 0.2 T.", "The dipolar part is summed over the spin density of the run without spin–orbit coupling. It leaves out each atom's field on itself, taking an atom to be all the points that lie nearest to it. With touching spheres as the atoms, it would be −0.0047 meV per magnetic atom, in place of −0.0050.", "In its projected form, r²SCAN sees the spin density only along the direction that is being tested, so a tilt of the spins away from that direction has no exchange field.", "The finest k-mesh has 2,592 points. The directions' energies are summed on it by tetrahedra, which have no smearing but converge more slowly with the k-mesh. The density, the spin and orbital moments and the elements' shares have a Gaussian smearing of 0.1 eV. The PAW data and the cutoff, of 396 eV, are the defaults of the DFT code.", "The remaining notes are on the crystal's structure and ground state.", "The crystal's relaxation began in space group P3m1 with 10 atoms in the primitive cell, and ended within 0.03 Å of the higher symmetry of space group P-3m1.", "Learned potentials relaxed some other structures of this formula and put them higher, and DFT didn't calculate them, so one may still be lower.", "The magnetic order is undecided, since the lowest states are too close to rank with confidence."]}, "run_times": {"this_property": ["r²SCAN single point (10 atoms, 324 k-points, spin-polarised): 22 s on 4 vCPUs (Intel Xeon).", "NumPy and SciPy, dipolar sum over the spin density: 8 s on 4 vCPUs (Intel Xeon).", "r²SCAN single point with force-theorem magnetic anisotropy, continued from the converged state (10 atoms, 324 k-points, 2,592-point k-mesh for the non-self-consistent bands, spin-polarised): 2.8 min on 4 vCPUs (Intel Xeon).", "Together these used 13 vCPU-minutes."]}}